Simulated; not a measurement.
{"formula": "Zr2AgGa", "space_group": "Fm-3m", "property": "Bader charges", "method": {"name": "r²SCAN, with Bader's analysis of the density", "program": "our DFT code", "known_error": "In our tests on over 100 crystals, our DFT code's and VASP's mean charges of an element differed by 0.01 e in the median, and by about 0.3 e at most, in perchlorates, where our DFT code's match a calculation with all the electrons."}, "notes": ["A Bader charge is not an oxidation state: in a salt it's usually smaller, and in an alloy it also counts how the atoms share the space.", "Our own script averages the atoms' charges, and gives any maximum of the density on a bond between two like atoms of a non-metal or metalloid to those atoms.", "Electrons between the atoms, as in an electride, count as an atom's unless the density has a maximum there."], "structure": {"cell": {"a": 6.776}, "sites": [["Zr", "8c", 0.25, 0.25, 0.25], ["Ag", "4a", 0, 0, 0], ["Ga", "4b", 0.5, 0.5, 0.5]], "relaxed_in": "r²SCAN", "starting_structure": "a calculated one from the Alexandria database"}, "values": {"mean_charges_e": {"Zr": 1.19, "Ag": -1.12, "Ga": -1.26}, "mean_basin_volumes_Å3": {"Zr": 16.7, "Ag": 22.0, "Ga": 22.4}}, "ground_state": {"method": "r²SCAN", "program": "our DFT code", "energy_above_hull_meV_per_atom": 112, "magnetic_order": "none"}, "run_times": {"this_property": ["Our DFT code, r²SCAN single point with Bader charges (4 atoms, 14×14×14 k-mesh): 13 s on 4 vCPUs (Intel Xeon)."]}}